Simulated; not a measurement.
{"formula": "Na3AgPu2Se6", "space_group": "C2/m", "property": "effective masses", "method": {"name": "r²SCAN+rVV10 without spin–orbit coupling or phonons, as the bare bands' conductivity masses, averaged over each edge's carriers at 300 K", "program": "The DFT code and BoltzTraP2 26.3.1", "known_error": "We have no test on magnets or on bands as narrow as its electrons', whose masses depend strongly on the functional, and whose real carriers often hop as small polarons."}, "notes": ["A carrier's mass is the harmonic mean over directions.", "The distance to the next band is the least at one k-point, among the states within 0.1 eV of the edge.", "The moments are held in their order, which a real crystal may have lost at 300 K. Another order, even of nearly the same energy, can halve or double a heavy mass.", "Values are capped at 50 mₑ. A heavier mass is only rough, and the interpolation's noise can make it far too light.", "In reality an actinide's 5f bands are much changed by spin–orbit coupling and by correlation, which are left out, so the figures for any edge that is made of them are only a rough guide.", "The remaining notes are on the crystal's structure and ground state.", "A partly filled 5f shell has several states in r²SCAN, and a calculation can end in one that is up to 0.1 eV per atom above the lowest, with another gap and another ranking of the magnetic orders.", "r²SCAN puts the filled 5f levels of plutonium too high and the empty ones too low, so the real gap may be much wider than r²SCAN's.", "r²SCAN+rVV10 can choose the wrong magnetic order, or give one to a crystal that really has none."], "caution": "Some of these results are doubtful; see the notes after them.", "structure": {"cell": {"a": 7.06, "b": 12.388, "c": 7.24, "beta": 109.38}, "sites": [["Na", "2a", 0, 0, 0], ["Na", "4g", 0, 0.3388, 0], ["Ag", "2d", 0, 0.5, 0.5], ["Pu", "4h", 0, 0.1667, 0.5], ["Se", "4i", 0.2342, 0, 0.7344], ["Se", "8j", 0.2488, 0.3283, 0.7325]], "relaxed_in": "r²SCAN+rVV10", "starting_structure": "a calculated one from the Alexandria database"}, "values": {"electron_mass_mₑ": 13, "electron_masses_by_direction_mₑ": {"along a": 5.8, "along b": 16, "normal to the ab plane": "over 50"}, "electron_density_of_states_mass_mₑ": 11, "effective_density_of_conduction_states_at_300_K_per_cm3": 8.6e+20, "distance_to_the_next_conduction_band_of_its_spin_eV": 0.0, "hole_mass_mₑ": 2.0, "hole_masses_by_direction_mₑ": {"along b": 1.0, "along a": 1.9, "normal to the ab plane": 31}, "hole_density_of_states_mass_mₑ": 3.2, "effective_density_of_valence_states_at_300_K_per_cm3": 1.4e+20, "distance_to_the_next_valence_band_of_its_spin_eV": 0.19}, "ground_state": {"method": "r²SCAN+rVV10", "program": "dft", "energy_above_hull_meV_per_atom": 23, "magnetic_order": "antiferromagnetic", "kind_of_order_is_decided_in_this_method": false}, "notes_on_the_results": {"notes": ["Electrons: 5.84 mₑ along a, 16.0 along b and 320 normal to the ab plane, with a harmonic mean of 12.7. Their density-of-states mass, with all bands and valleys, is 10.6 mₑ. At the edge's own wavevector, the next band of its spin lies 0.23 eV higher. Among the states within 0.1 eV of the edge, that vertical distance falls to zero.", "The gap of these bands, 0.24 eV, is well under HSE06's, 0.83, so their edges may be other states than the real ones, or have other shapes.", "The magnetic cell is twice as large as the crystal's primitive cell. That folds the bands, so the next band can be the same one, brought from another wavevector.", "The remaining notes are on the crystal's structure and ground state.", "The ground state's moments on plutonium are the spins alone, without the orbital moments that spin–orbit coupling brings. The real moments on plutonium, and their order, may be quite different, or they may vanish.", "The magnetic order is undecided, since the lowest states are too close to rank with confidence.", "The gap depends on the order: in r²SCAN+rVV10 and on the same k-points, another state, with a net moment of 8.0 μB per formula unit, has a gap that is 0.06 eV narrower.", "The ground state's band edges weren't searched for again with spin–orbit coupling, so its gap with that may be too wide."]}, "run_times": {"this_property": ["r²SCAN+rVV10 single point with band energies, 6 runs (24 atoms, 80 k-points, spin-polarised): from 84 s (bands at 34 k-points) to 10 min (bands at 320 k-points) on 16 vCPUs, summing to 33 min.", "BoltzTraP2, band interpolation and Boltzmann transport (24 atoms, 20 bands, 533 irreducible k-points): 51 s on 4 vCPUs (AMD EPYC).", "Together these used 8.7 vCPU-hours."]}}